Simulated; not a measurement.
{"material": "amorphous B₆₇Al₁₈Si₁₅ oxide", "family": "silicate glasses and oxynitrides", "design": {"base": "B", "second": "Si", "second_percent": 15, "third": "Al", "third_percent": 18, "fourth": null, "fourth_percent": 0, "nitrogen": 0}, "nominal_atomic_percent": {"Al": 6.99, "B": 26.02, "O": 61.17, "Si": 5.83}, "method": "The learned potential PET-MAD-S 1.6 cooled 6 melts of about 101 atoms (starting temperature 3000 to 3700 K) at 82 to 100 K/ps, with its pressure corrected to DFT's, to 45% of their starting temperature, and then to 300 K in a few ps. r²SCAN+rVV10 then relaxed each glass's atoms and volume at 0 K. Springs kept the hot anions from pairing. So fast a quench leaves more disorder than a real glass has, and the composition may really crystallise or unmix. VASP then calculated the cells in r²SCAN+rVV10 at one k-point, without spin. A cell counts as relaxed if no force is over 0.15 eV/Å. A learned potential proposes how the ions follow a strain or a field, and directions in which it slides are pinned. That can leave one cell's modulus a fifth too high. The moduli are Voigt's averages, an upper bound. Neighbours are counted within 1.32 times the cation's usual distance to its three nearest anions, and their means are over the cations. The mean bond length averages each kind of bond's median. The formation energy is from the elements' crystals and molecules, whose runs had their own cutoff and k-meshes, with no correction. The electrons' responses are plain r²SCAN's. The spectrum is of independent electrons on a finer mesh, with the empty bands raised by HSE06's shift. Tauc's line is fitted where α is 30,000 to 200,000 per cm, and no gap is given where it ends well below the cells' lowest transitions. The index is at 633 nm, from ε∞ in a finite field, with that spectrum's dispersion.", "check_against_measurements": {"summary": "Against measurements on dense films and bulk glasses of oxides and oxynitrides, this method's mean error, and its root-mean-square error in a change, were: density 1% low and 5% (45 cases); Young's modulus 18% low and 21% (29 cases); index 1% high and 3% (34 cases); dielectric constant κ 3% low and 37% (76 cases); Tauc gap 13% low and 23% (31 cases, and 1 with no value). Over amorphous materials of all sorts, they were 1% high and 2% for 50 bond lengths, and 1% high and 13% for 53 coordination numbers. No formation energy or thermal conductivity was compared.", "properties": {"density": {"bar": "met", "least_change_taken_as_resolved": "12%"}, "Young's modulus": {"bar": "missed, with an error in a change of 21% (23% among films), against a bar of 11% and 64% for predicting no change", "least_change_taken_as_resolved": "26%"}, "refractive index": {"bar": "missed, with an error in a change of 4.1% among films, against a bar of 3.5% and 19% for predicting no change", "least_change_taken_as_resolved": "7%"}, "dielectric constant κ": {"bar": "missed, with an error in a change of 37% (45% among films), against a bar of 15% and 90% for predicting no change", "least_change_taken_as_resolved": "57%"}, "Tauc gap": {"bar": "missed, with an error in a change of 23%, against a bar of 9% and 39% for predicting no change", "least_change_taken_as_resolved": "26%"}, "mean bond length": {"bar": "missed, with an error in a change of 2.7% among films, against a bar of 2% and 22% for predicting no change", "least_change_taken_as_resolved": "4%"}, "mean coordination number": {"bar": "missed, with an error in a change of 13% (15% among films), against a bar of 10% and 69% for predicting no change", "least_change_taken_as_resolved": "17%"}}}, "density_g_per_cm3": {"mean": 2.175, "standard_error": 0.046, "cells": 6}, "youngs_modulus_gpa": {"mean": 44.539, "standard_error": 5.734, "cells": 5}, "refractive_index": {"mean": 1.504, "standard_error": 0.014, "cells": 4}, "static_dielectric_constant": {"mean": 4.36, "standard_error": 0.116, "cells": 4}, "tauc_gap_ev": {"mean": 7.495, "standard_error": 0.122, "cells": 4}, "mean_coordination": {"mean": 3.436, "standard_error": 0.034, "cells": 6}, "mean_bond_length_angstrom": {"mean": 1.509, "standard_error": 0.004, "cells": 6}, "formation_energy_ev_per_atom": {"mean": -2.694, "standard_error": 0.004, "cells": 6}, "reuss_lower_bound_on_youngs_modulus_gpa": 33.823, "neighbours": {"Al": {"O": {"number": 4.429, "median_distance_angstrom": 1.788}}, "B": {"O": {"number": 3.044, "median_distance_angstrom": 1.369}}, "O": {"Al": {"number": 0.5, "median_distance_angstrom": 1.788}, "B": {"number": 1.293, "median_distance_angstrom": 1.369}, "Si": {"number": 0.387, "median_distance_angstrom": 1.617}}, "Si": {"O": {"number": 4.0, "median_distance_angstrom": 1.617}}}, "spectrum": {"note": "Near and below the gap it includes the defect states that so fast a quench leaves.", "photon_energy_ev": [6.5, 7.0, 7.5, 8.0, 8.5, 9.0, 9.5, 10.0, 10.5], "epsilon_2": [0.001, 0.008, 0.043, 0.124, 0.324, 0.724, 1.329, 1.723, 2.063]}, "notes_on_the_results": {"remarks": ["Cell 6 gave no elastic constants. They came out unstable, which this method's noise can cause.", "HSE06's highest filled and lowest empty levels at Γ, which may be a defect's, lie 6.97, 6.32, 6.61, 6.74 eV apart in the cells. It puts the six levels on each side of the gap 1.15 eV further apart, on average, than r²SCAN does.", "Tauc's line is fitted to the cells' mean r²SCAN spectrum of independent electrons, raised by that much, where α is 30,000 to 200,000 cm⁻¹. α first reaches 10,000 cm⁻¹ at 7.55 eV and 100,000 cm⁻¹ at 8.65 eV.", "The cells' own indices are 1.500, 1.508, 1.536, 1.469, and those cells' mean density is 2.132 g/cm³."]}, "run_times": ["melt and quench on the learned potential PET-MAD-S 1.6 (with VASP's single points, to correct its pressure), 6 runs (98 to 103 atoms): 5,792 to 7,623 s each on 4 vCPUs (AMD EPYC).", "r²SCAN+rVV10 relaxation in VASP, 6 runs (98 to 103 atoms): 143 to 897 s each on 16 vCPUs (AMD EPYC, Intel Xeon).", "r²SCAN response to a field in VASP, 4 runs (98 to 103 atoms): 638 to 2,216 s each on 16 vCPUs (AMD EPYC, Intel Xeon).", "r²SCAN+rVV10 force constants in VASP, 4 runs (98 to 103 atoms): 588 to 856 s each on 16 vCPUs (AMD EPYC).", "r²SCAN+rVV10 elastic constants in VASP, 5 runs (98 to 103 atoms): 540 to 986 s each on 16 vCPUs (AMD EPYC, Intel Xeon).", "HSE06 levels in VASP, 4 runs (98 to 103 atoms): 95 to 219 s each on 16 vCPUs (AMD EPYC).", "r²SCAN optical spectrum in VASP, 4 runs (98 to 103 atoms): 256 to 648 s each on 16 vCPUs (AMD EPYC, Intel Xeon).", "r²SCAN+rVV10 elastic constants in VASP, with no result: 823 s on 16 vCPUs (Intel Xeon)."]}